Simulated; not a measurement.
{"formula": "Y2PdAg", "space_group": "Fm-3m", "property": "relaxed structure and formation energy", "method": {"name": "r²SCAN", "program": "dft", "known_error": "On alloys and other crystals with few anions or none in our tests, it missed measured formation enthalpies by 0.05 eV per atom and volumes by 1.5% on average. Its competing phases and elements may have used any of our builds. Put on one zero, their energies agreed within 0.13 meV per atom in nine of ten, but about one magnetic run in fifty ended in another state."}, "notes": ["A learned potential took the relaxation's first steps, and DFT finished it. No distortion of lower symmetry was looked for, except any that an order of spins or orbitals brings, so the crystal may be unstable against one.", "The hull is built from a list of measured and predicted phases of these elements, in the same method. Most of those were relaxed by a learned potential and then loosely by DFT, which in a few left the potential's cell as it was.", "In our tests the cohesive energies of 22 transition metals missed by 0.4 eV per atom on average, and a compound carries its elements' errors in proportion.", "The states at the Fermi level are averaged over about 0.1 eV.", "The formation energy is relative to hcp Y (ferromagnetic in r²SCAN, unlike the real metal; the moments lower that metal by about 40 meV per Y atom), fcc Pd (ferromagnetic in r²SCAN, unlike the real metal; the moments lower that metal by about 10 meV per Pd atom) and fcc Ag.", "Our list of phases has no other structure of this formula, so none was compared."], "values": {"formation_energy_eV_per_atom": -0.591, "energy_above_hull_meV_per_atom": 31, "cohesive_energy_eV_per_atom": 4.39, "band_gap_eV": 0.0, "states_at_fermi_level_per_eV_per_atom": 0.7, "unenhanced_sommerfeld_coefficient_mJ_per_K2_per_mol_of_atoms": 1.64, "density_g_per_cm3": 7.22, "volume_Å3_per_atom": 22.55, "magnetic_order": "none", "dimensions_of_bonding": 3, "is_polar": false, "nearest_neighbours_Å": {"Y–Ag": 3.08, "Y–Pd": 3.08}, "neighbours": {"Y": "4 Pd at 3.08 Å, 4 Ag at 3.08 Å and 6 Y at 3.56 Å", "Pd": "8 Y at 3.08 Å and 6 Ag at 3.56 Å", "Ag": "8 Y at 3.08 Å and 6 Pd at 3.56 Å"}, "lowest_mixture_of_other_formulas": [{"formula": "YAg", "space_group": "Pm-3m", "share_of_atoms": 0.5, "formation_energy_eV_per_atom": -0.323, "structure_is_from": "the Materials Project"}, {"formula": "YPd", "space_group": "Cmcm", "share_of_atoms": 0.5, "formation_energy_eV_per_atom": -0.921, "structure_is_from": "the Materials Project"}], "energy_above_that_mixture_meV_per_atom": 31}, "structure": {"cell": {"a": 7.119}, "sites": [["Y", "8c", 0.25, 0.25, 0.25], ["Pd", "4a", 0, 0, 0], ["Ag", "4b", 0.5, 0.5, 0.5]], "relaxed_in": "r²SCAN", "before_relaxation": {"source": "a calculated one from the Alexandria database", "space_group": "Fm-3m", "cell": {"a": 7.159}, "sites": [["Y", "8c", 0.25, 0.25, 0.25], ["Pd", "4a", 0, 0, 0], ["Ag", "4b", 0.5, 0.5, 0.5]]}}, "notes_on_the_results": {"notes": ["No lower state came from starting with parallel or opposed spins."]}, "run_times": {"relaxation_and_ground_state": ["The learned potential PET-MAD, first guess at the structure, which DFT may not use (4 atoms): 14 s on 4 vCPUs (AMD EPYC).", "r²SCAN single point, 17 runs: from 6 s (4 atoms, 7×7×7 k-mesh, light settings) to 27 s (8 atoms, 216 k-points, spin-polarised, light settings) on 4 vCPUs (Intel Xeon), summing to 3.9 min.", "r²SCAN relaxation, 2 runs (4 atoms, 4 steps): 9 s (432 k-points) and 18 s (13×13×13 k-mesh) on 4 vCPUs (Intel Xeon).", "r²SCAN single point with band energies (4 atoms, 8×8×8 k-mesh, bands at 96 k-points): 12 s on 4 vCPUs (Intel Xeon).", "Together these used 19 vCPU-minutes."]}}